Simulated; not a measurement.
{"formula": "LuBi3O6", "space_group": "R-3", "property": "point defect", "of": {"defect": "interstitial H"}, "method": {"name": "DD-RSH-CAM supercell at one k-point, with the atoms held where r²SCAN left them after a search in PBEsol, and corrected for its size", "program": "VASP 6.6.1, with our DFT code for the band gap and the permittivities, and pydefect 0.10.1 for the correction", "known_error": "Hydrogen's levels were 0.13 eV from measured ones on average in eight semiconductors, though in wide gaps it came out deep where a shallow state is also seen."}, "notes": ["Charges from +1 to −1 were calculated, in a supercell of 60 atoms whose images lie 10.3 Å apart. There, at one mean-value k-point, away from Γ, VASP relaxed twelve defect structures with PBEsol, and then, with r²SCAN, the best at each charge that the defect held. A relaxation stops, often at its first step in the second functional, once it is predicted to gain under 4 meV more in the first or 8 meV in the second, and that gain is counted. One that runs out of steps may have up to 50 meV left. The size correction (after Kumagai and Oba) uses a static permittivity of 19 to 41 by axis.", "VASP then ran DD-RSH-CAM on four of the defect's structures and on the perfect cell, with the atoms held. Those are the states that were stable in r²SCAN or might become so, and the hybrid hasn't tested any other charge. The valence-band top is the perfect cell's highest level, moved by r²SCAN's step from its k-point to the true top, and the gap of 4.1 eV is DD-RSH-CAM's by our DFT code. These values leave out spin–orbit coupling, which narrows the ground state's gap by 0.25 eV. DD-RSH-CAM's share of exact exchange falls from 100% at short range to 19% at long range, which is the inverse of the crystal's electronic permittivity, and is half way between at 0.4 Å.", "Only its likeliest places were calculated, so a lower one may have been missed. Only the nearest neighbours are listed, so longer bonds may be left out.", "In our tests on nine oxides of Zn, Cd or main-group metals, DD-RSH-CAM's gap was always wider than the measured one, by 0.7 eV on average. So this gap may be too wide, and levels may lie nearer one edge or both than is given.", "The remaining notes are on the crystal's structure and ground state.", "With spin–orbit coupling a gap in r²SCAN is usually too narrow, so it needn't be nearer the real one than the gap without."], "caution": "Some of these results are doubtful; see the notes after them.", "structure": {"cell": {"a": 10.336, "c": 10.951}, "sites": [["Lu", "3a", 0, 0, 0], ["Lu", "3b", 0, 0, 0.5], ["Bi", "18f", 0.0494, 0.257, 0.2058], ["O", "18f", 0.021, 0.1737, 0.869], ["O", "18f", 0.0526, 0.202, 0.3921]], "relaxed_in": "r²SCAN", "starting_structure": "a calculated one from the Materials Project"}, "values": {"host_band_gap_eV": 4.1, "stable_charges": [1, -1], "transition_levels": [{"charges": "+1/-1", "above_valence_band_eV": 3.3, "below_conduction_band_eV": 0.8}]}, "ground_state": {"method": "r²SCAN", "program": "our DFT code", "energy_above_hull_meV_per_atom": 67, "magnetic_order": "none"}, "notes_on_the_results": {"notes": ["As the Fermi level rises through the gap, the defect's charge goes from +1 to −1. (+1/−1) lies 3.30 eV above the valence-band top and 0.80 eV below the conduction-band bottom. It takes more than one electron at once (negative U), and there the charge 0 lies 0.16 eV higher.", "Counting from the valence-band top, the study from r²SCAN's energies, in HSE06's gap of 3.5 eV, has (+1/−1) at 2.51 eV. That puts (+1/−1) 0.95 eV below HSE06's conduction-band bottom.", "At a charge of +1, it has 1 O at 0.97 Å, and one O atom has moved 0.8 Å towards it. At a charge of −1, it has 1 Bi at 1.88 Å.", "At a charge of +1, DD-RSH-CAM leaves a force of 0.8 eV/Å, net of any in the perfect cell, on an atom, so that state might gain up to some tenths of an eV by relaxing.", "At a charge of −1 at least one starting structure didn't settle, or rearranged the whole cell, and is left out.", "The remaining notes are on the crystal's structure and ground state.", "Without spin–orbit coupling, a wide gap in r²SCAN of an oxide of Bi is typically within about 10% of the measured edge of absorption."]}, "run_times": {"this_property": ["Our DFT code, r²SCAN DFPT permittivity and Born charges with their ground state (20 atoms, 54 k-points, further k-points of its own for the field's response): 89 s on 4 vCPUs (Intel Xeon Platinum 8175M).", "Our DFT code, RPA@r²SCAN dielectric matrix at one q-point with its ground state (20 atoms, 4 k-points, 1,409 empty bands, 150 eV screening cutoff): 57 s on 16 vCPUs (Intel Xeon).", "Our DFT code, DD-RSH-CAM single point (20 atoms, 54 k-points): 86 s on 16 vCPUs (AMD EPYC).", "Our DFT code, DD-RSH-CAM's screened stand-in single point with band energies (20 atoms, 54 k-points, bands at 1 k-point): 2.6 min on 16 vCPUs (AMD EPYC).", "Our DFT code, r²SCAN single point (20 atoms, 54 k-points): 15 s on 4 vCPUs (AMD EPYC).", "Our DFT code, HSE06 single point with band energies (20 atoms, 54 k-points, bands at 1 k-point): 2.3 min on 16 vCPUs (AMD EPYC).", "Our DFT code, r²SCAN single point with band energies (20 atoms, 54 k-points, bands at 4 k-points): 6 s on 4 vCPUs (AMD EPYC 9R45).", "Our DFT code, r²SCAN DFPT Γ-point phonons, permittivity and Born charges with their ground state (20 atoms, 54 k-points, further k-points of its own for the field's response): 3.7 min on 4 vCPUs (Intel Xeon 6975P-C).", "pydefect, finite-size charge corrections, 20 runs: 2 to 3 s each on 4 vCPUs, summing to 46 s.", "Its runs, timed or not, include those on the perfect crystal, and the semilocal search for the defect's structures."]}}